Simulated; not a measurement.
{"formula": "Pt5P2", "space_group": "C2/c", "property": "surface energy and work function", "of": {"face": "(1 0 0)", "termination": "P, with Pt at 0.15 Å beneath it as cut"}, "method": {"name": "r²SCAN on a slab", "program": "dft", "known_error": "In our r²SCAN tests, work functions were 0.2 eV too low on average and up to 0.7 (37 faces of 16 crystals), and five elements' mean surface energies within 21% of measurement; compounds' are untested."}, "notes": ["The surface stress is rough: in our test on one face of a metal, it went from 0.8 to 1.9 N/m with the mesh and the thickness.", "The slab is bare and stoichiometric. A learned potential (PET-OMat) chose its cut and starting positions, from which r²SCAN relaxed it. A reconstruction may have been missed, and no other thickness was tried.", "The values leave out spin–orbit coupling."], "values": {"surface_energy_J_per_m2": 1.08, "work_function_eV": 5.08, "tensile_surface_stress_averaged_over_directions_N_per_m": 2.4, "outer_atoms_move_out_from_slab_middle_A": {"P": -0.06}}, "structure": {"cell": {"a": 10.874, "b": 5.41, "c": 7.466, "beta": 99.65}, "sites": [["Pt", "4e", 0, 0.1109, 0.25], ["Pt", "8f", 0.1189, 0.2744, 0.9687], ["Pt", "8f", 0.1443, 0.2254, 0.5961], ["P", "8f", 0.1585, 0.4058, 0.2767]], "relaxed_in": "r²SCAN", "starting_structure": "a calculated one from the Materials Project", "slab": {"atoms": 28, "thickness_A": 10.7, "surface_cell": {"a": 5.41, "b": 7.47, "gamma": 90.0}}}, "ground_state": {"method": "r²SCAN", "program": "dft", "energy_above_hull_meV_per_atom": 0, "magnetic_order": "none"}, "notes_on_the_results": {"notes": ["The cut breaks 9.9 Pt–P (2.31 Å) and 9.9 Pt–Pt (2.82 to 2.92 Å) bonds per nm², for the two new faces together."]}, "run_times": {"this_property": ["The learned potential PET-OMat, first guess at the structure, which DFT may not use (14 atoms): 8 s on 4 vCPUs (AMD EPYC).", "The learned potential PET-OMat, screening and relaxations of candidate slabs, 3 runs (at most 112 atoms): from 61 s (1 face) to 6.6 min (16 faces) on 16 vCPUs, summing to 8.8 min.", "r²SCAN relaxation in a fixed cell, 3 runs (cell with vacuum): from 26 s (28 atoms, 35 k-points, 5 steps) to 82 s (42 atoms, 30 k-points, 5 steps) on 16 vCPUs (AMD EPYC), summing to 2.5 min.", "r²SCAN single point, 6 runs: from 36 s (28 atoms, 80 k-points, cell with vacuum) to 2.0 min (42 atoms, 72 k-points, cell with vacuum) on 16 vCPUs (AMD EPYC), summing to 5.8 min.", "Together these used 4.6 vCPU-hours.", "These runs were for 3 cuts of its faces together."]}}